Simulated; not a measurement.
{"formula": "PtRhTe4", "space_group": "P2/m", "property": "one free layer's structure and bands, and the energy to peel it off the crystal", "method": {"name": "r²SCAN+rVV10", "program": "dft", "known_error": "In our tests its exfoliation energies lay within the wide scatter of measurements for three crystals and 35% under the one measurement for a fourth, and of gapless layers only graphene has been compared, whose work function it put 0.3 eV too low."}, "notes": ["Energies are for each Å² that the layer has in the crystal.", "The layer's values leave out spin–orbit coupling.", "The shortest contact between the crystal's layers is Te–Te.", "The layer was relaxed with about 14 Å of vacuum between its images, keeping its symmetry, and wasn't tested for distortions or unstable vibrations. Its cell is converged to about 0.3% by its stress, with any steps made between relaxations in fixed cells.", "The space group and the ground state are the bulk crystal's, as are the sizes of the errors in the later notes, though their warnings about the method hold for the layer too."], "values": {"exfoliation_energy_meV_per_Å2": 41.6, "exfoliation_energy_meV_per_atom": 192, "layer_band_gap_eV": 0.0, "layer_states_at_fermi_level_per_eV_per_atom": 0.39, "layer_work_function_eV": 5.14, "layer_magnetic_order": "none", "layer_thickness_between_outermost_nuclei_Å": 2.96, "layer_strain_when_freed_percent": {"least": -4.2, "greatest": -3.9}, "layer_spacing_in_the_crystal_Å": 5.3, "shortest_contact_between_layers_Å": 3.45}, "structure": {"free_layer": {"layer_group_in_its_standard_setting": "p2/m11", "cell": {"a": 3.843, "b": 6.644, "gamma": 90.0}, "columns": ["element", "x", "y", "height_Å"], "atoms": [["Pt", 0.0, 0.0, 0.0], ["Rh", 0.5, 0.5, 0.0], ["Te", 0.0, 0.6626, -1.481], ["Te", 0.5, 0.1701, -1.472], ["Te", 0.5, 0.8299, 1.472], ["Te", 0.0, 0.3374, 1.481]], "relaxed_in": "r²SCAN+rVV10"}, "bulk_crystal": {"cell": {"a": 5.298, "b": 3.998, "c": 6.935, "beta": 90.03}, "sites": [["Pt", "1a", 0, 0, 0], ["Rh", "1f", 0, 0.5, 0.5], ["Te", "2m", 0.2531, 0, 0.6621], ["Te", "2n", 0.2533, 0.5, 0.172]], "relaxed_in": "r²SCAN+rVV10", "starting_structure": "a calculated one from the Alexandria database"}}, "ground_state": {"method": "r²SCAN+rVV10", "program": "dft", "energy_above_hull_meV_per_atom": 2, "magnetic_order": "none"}, "run_times": {"this_property": ["r²SCAN+rVV10 single point, 15 runs (6 atoms): from 15 s to 44 s (both of those: 1,456 k-points) on 16 vCPUs (AMD EPYC), summing to 5.8 min.", "r²SCAN+rVV10 single point, 2 runs (6 atoms, cell with vacuum): 24 s (112 k-points) and 28 s (135 k-points) on 4 vCPUs (AMD EPYC).", "r²SCAN+rVV10 relaxation in a fixed cell, 7 runs (6 atoms, 112 k-points, cell with vacuum): from 11 s to 16 s (both of those: 5 steps) on 16 vCPUs (AMD EPYC), summing to 95 s.", "r²SCAN+rVV10 single point with band energies (6 atoms, 135 k-points, bands at 176 k-points, cell with vacuum): 16 s on 16 vCPUs (AMD EPYC).", "Together these used 2.1 vCPU-hours."]}}